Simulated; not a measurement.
{"formula": "Ru3Si", "space_group": "P4/mmm", "property": "surface energy and work function", "of": {"face": "(1 0 0)", "termination": "half a plane of Ru, with RuSi at 1.40 Å beneath it as cut"}, "method": {"name": "r²SCAN on a slab", "program": "dft", "known_error": "In our r²SCAN tests, work functions were 0.2 eV too low on average and up to 0.7 (37 faces of 16 crystals), and five elements' mean surface energies within 21% of measurement; compounds' are untested."}, "notes": ["The surface stress is rough: in our test on one face of a metal, it went from 0.8 to 1.9 N/m with the mesh and the thickness.", "The cut leaves half of one plane on each side, and a face that ends in a whole plane can have very different values.", "The cut breaks 43.2 Ru–Ru (2.71 to 2.90 Å) and 21.6 Ru–Si (2.46 Å) bonds per nm², for the two new faces together.", "The slab is bare and stoichiometric. A learned potential (PET-OMat) chose its cut and starting positions, from which r²SCAN relaxed it. A reconstruction may have been missed, and no other thickness was tried."], "values": {"surface_energy_J_per_m2": 2.83, "work_function_eV": 4.13, "tensile_surface_stress_averaged_over_directions_N_per_m": 2.4, "outer_atoms_move_out_from_slab_middle_A": {"Ru": -0.19}}, "structure": {"cell": {"a": 2.808, "c": 6.59}, "sites": [["Ru", "1a", 0, 0, 0], ["Ru", "2h", 0.5, 0.5, 0.28], ["Si", "1b", 0, 0, 0.5]], "relaxed_in": "r²SCAN", "starting_structure": "a calculated one from the Alexandria database", "slab": {"atoms": 24, "thickness_A": 16.8, "surface_cell": {"a": 2.81, "b": 6.59, "gamma": 90.0}}}, "ground_state": {"method": "r²SCAN", "program": "dft", "energy_above_hull_meV_per_atom": 76, "magnetic_order": "none"}, "notes_on_the_results": {"notes": ["Another cut of this face gives 3.09 J/m², as the mean of its two sides.", "Another cut of this face gives 2.89 J/m², as the mean of its two sides."]}, "run_times": {"this_property": ["The learned potential PET-OMat, first guess at the structure, which DFT may not use (4 atoms): 12 s on 4 vCPUs (AMD EPYC).", "The learned potential PET-OMat, screening and relaxations of candidate slabs, 3 runs (at most 112 atoms): from 23 s (1 face) to 93 s (14 faces) on 16 vCPUs (AMD EPYC), summing to 2.6 min.", "r²SCAN relaxation in a fixed cell, 2 runs (cell with vacuum): 44 s (16 atoms, 100 k-points, 4 steps) and 2.1 min (28 atoms, 65 k-points, 6 steps) on 4 vCPUs (Intel Xeon).", "r²SCAN single point (28 atoms, 140 k-points, cell with vacuum): 1.8 min on 16 vCPUs (Intel Xeon).", "r²SCAN single point, 3 runs: from 15 s (8 atoms, 1,960 k-points) to 23 s (16 atoms, 196 k-points, cell with vacuum) on 4 vCPUs (Intel Xeon 6975P-C), summing to 56 s.", "r²SCAN relaxation in a fixed cell, 3 runs (24 atoms, 78 k-points, cell with vacuum): from 15 s to 26 s (both of those: 6 steps) on 16 vCPUs (AMD EPYC), summing to 64 s.", "r²SCAN single point, 3 runs (24 atoms, 180 k-points, cell with vacuum): 24 to 99 s each on 16 vCPUs, summing to 2.7 min.", "r²SCAN single point (4 atoms, 4,320 k-points): 31 s on 4 vCPUs (Intel Xeon).", "Together these used 2.5 vCPU-hours.", "These runs were for 5 cuts of its faces together."]}}